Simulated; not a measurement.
{"formula": "ZnMnO2", "space_group": "I-42d", "property": "phonon spectrum", "method": {"name": "harmonic phonons by finite displacements in r²SCAN+U", "program": "The DFT code for the forces and phonopy 4.13 for the interpolation, with our own scripts for the force constants and sums", "known_error": "In our tests of r²SCAN on magnetic insulators, mostly with a U, the highest optical frequency at Γ, without any longitudinal shift, was typically 1% from the measured one and at worst 35% (17 crystals), and the entropy, which lacks the spins' part, up to 22% too low (4)."}, "notes": ["The force constants are from frozen waves at 4 distinct wavevectors, on a superlattice that is at least 9 Å across.", "The LO–TO splitting is from Born charges and ε∞ found by perturbation theory with PBEsol+U, on the crystal as relaxed in PBEsol+U, with a U of 3.9 eV on Mn, so the longitudinal modes and the highest frequency are less sure than the rest.", "The optical frequencies at Γ are without the shift of the longitudinal modes.", "On a superlattice under 10 Å across the displacements may be off by 5% or more, since it has few of the long waves on which they rest.", "The sums over the modes are given whether or not the crystal survives to each temperature, and leave out anharmonicity, thermal expansion and the spins' part.", "An instability between the calculated wavevectors could be missed, as could a weak one to a uniform strain.", "The Debye temperature is that of a Debye spectrum with the same mean frequency, and can lie far from the usual one, which rests on the sound waves.", "The dispersion's lines are in the reciprocal axes of the conventional cell, and run from Γ up to the wave that doubles the primitive cell. A point with * is interpolated, which is least sure for the lowest branches, and can make a real mode imaginary. At ζ = 0 the longitudinal modes have their shift for that direction. On a superlattice under 10 Å across, a low mode with * can be off by half or more, as one was in our test of HfVGe.", "Wavevectors q are in the reciprocal axes of the conventional cell.", "The remaining notes are on the crystal's structure and ground state.", "In our tests on oxides of divalent Mn or Ni, the gap in r²SCAN with a U was mostly too narrow, by up to 1.8 eV.", "r²SCAN+U can choose the wrong magnetic order, or give one to a crystal that really has none."], "structure": {"cell": {"a": 4.67, "c": 9.179}, "sites": [["Zn", "4a", 0, 0, 0], ["Mn", "4b", 0, 0, 0.5], ["O", "8d", 0.2356, 0.25, 0.125]], "relaxed_in": "r²SCAN+U (U = 1.7 eV on Mn)", "starting_structure": "a calculated one from the Open Quantum Materials Database"}, "values": {"has_imaginary_modes": false, "highest_frequency_cm-1": 546, "optical_frequencies_at_gamma_cm-1": [124, 124, 138, 146, 150, 150, 249, 249, 257, 386, 392, 392, 439, 439, 467, 467, 479, 480, 489, 503, 530], "highest_longitudinal_frequency_at_gamma_cm-1": 541, "frequencies_at_zone_boundary_cm-1": {"q = (1/2, 0, 1/2)": [80, 89, 104, 115, 116, 125, 154, 160, 196, 205, 242, 243, 410, 413, 426, 431, 447, 448, 472, 480, 491, 515, 534, 544], "q = (1/2, 1/2, 0)": [81, 81, 84, 84, 89, 89, 141, 141, 228, 228, 260, 260, 415, 415, 418, 418, 423, 423, 456, 456, 515, 515, 534, 534], "q = (0, 0, 1)": [96, 96, 97, 97, 123, 123, 127, 127, 179, 179, 266, 266, 421, 421, 424, 424, 451, 451, 455, 455, 515, 515, 544, 544]}, "dispersion_cm-1": {"(ζ, 0, 0)": {"ζ = 0": [0, 0, 0, 124, 125, 138, 146, 150, 150, 249, 249, 257, 386, 392, 439, 439, 467, 467, 479, 480, 489, 503, 530, 541], "ζ = 1/4*": [47, 54, 96, 113, 119, 134, 137, 153, 156, 244, 246, 252, 395, 401, 431, 432, 459, 468, 475, 477, 496, 508, 527, 544], "ζ = 1/2*": [83, 90, 92, 98, 135, 142, 147, 148, 181, 228, 228, 248, 413, 418, 418, 428, 449, 456, 464, 483, 490, 517, 530, 545], "ζ = 3/4*": [90, 91, 107, 116, 122, 123, 131, 136, 196, 197, 242, 259, 418, 418, 429, 434, 442, 449, 453, 465, 506, 520, 540, 543], "ζ = 1": [96, 96, 97, 97, 123, 123, 127, 127, 179, 179, 266, 266, 421, 421, 424, 424, 451, 451, 455, 455, 515, 515, 544, 544]}, "(ζ, ζ, 0)": {"ζ = 0": [0, 0, 0, 124, 125, 138, 146, 150, 150, 249, 249, 257, 386, 392, 439, 439, 467, 467, 479, 480, 489, 503, 530, 541], "ζ = 1/8*": [32, 46, 71, 121, 122, 132, 140, 150, 155, 248, 248, 255, 391, 396, 435, 436, 460, 467, 476, 476, 494, 507, 528, 543], "ζ = 1/4*": [56, 85, 104, 109, 117, 131, 136, 147, 152, 246, 250, 254, 404, 405, 426, 426, 449, 454, 458, 479, 499, 517, 527, 544], "ζ = 3/8*": [72, 89, 89, 103, 105, 105, 122, 151, 192, 244, 256, 257, 412, 417, 418, 423, 431, 435, 439, 477, 503, 522, 530, 539], "ζ = 1/2": [81, 81, 84, 84, 89, 89, 141, 141, 228, 228, 260, 260, 415, 415, 418, 418, 423, 423, 456, 456, 515, 515, 534, 534]}, "(0, 0, ζ)": {"ζ = 0": [0, 0, 0, 124, 124, 138, 146, 150, 150, 249, 249, 257, 392, 392, 439, 439, 467, 467, 479, 479, 489, 503, 530, 531], "ζ = 1/4*": [23, 23, 52, 124, 124, 136, 143, 147, 147, 251, 252, 252, 395, 395, 438, 438, 466, 466, 471, 473, 494, 509, 533, 533], "ζ = 1/2*": [48, 48, 100, 121, 121, 130, 135, 138, 138, 234, 258, 258, 402, 402, 435, 435, 459, 462, 462, 464, 502, 515, 537, 537], "ζ = 3/4*": [74, 74, 112, 112, 125, 127, 130, 130, 143, 210, 264, 264, 412, 412, 430, 430, 452, 456, 457, 457, 510, 517, 542, 542], "ζ = 1": [96, 96, 97, 97, 123, 123, 127, 127, 179, 179, 266, 266, 421, 421, 424, 424, 451, 451, 455, 455, 515, 515, 544, 544]}}, "density_of_states": {"bin_width_cm-1": 40, "percent_of_modes": [0, 4, 16, 14, 2, 5, 9, 0, 0, 1, 18, 14, 8, 9]}, "mean_frequency_cm-1": 308, "mean_frequency_by_element_cm-1": {"Zn": 180, "Mn": 192, "O": 429}, "debye_temperature_of_the_mean_frequency_K": 590, "widest_gap_cm-1": 120, "branch_groups": [{"branches": 12, "range_cm-1": [0, 266], "kinetic_energy_percent": {"Zn": 45, "Mn": 43, "O": 11}}, {"branches": 12, "range_cm-1": [386, 546], "kinetic_energy_percent": {"O": 89}}], "zero_point_energy_meV_per_atom": 57.2, "vibrational_free_energy_meV_per_atom": {"50 K": 57, "100 K": 55, "200 K": 43, "298 K": 24, "600 K": -74, "1000 K": -260}, "vibrational_entropy_J_per_K_mol_atoms": {"50 K": 1.9, "100 K": 6.5, "200 K": 15.4, "298 K": 22.8, "600 K": 38.3, "1000 K": 50.6}, "isochoric_heat_capacity_J_per_K_mol_atoms": {"50 K": 4.2, "100 K": 9.3, "200 K": 16.5, "298 K": 20.2, "600 K": 23.6, "1000 K": 24.4}, "isochoric_specific_heat_at_298_K_J_per_g_K": 0.53, "mean_on_site_force_constant_N_per_m": {"Zn": 170, "Mn": 163, "O": 187}, "rms_displacement_along_one_axis_at_298_K_Å": {"Zn": 0.091, "Mn": 0.095, "O": 0.091}, "rms_displacement_along_one_axis_at_0_K_Å": {"Zn": 0.044, "Mn": 0.047, "O": 0.056}, "rms_displacement_by_axis_at_298_K_Å": {"Zn": {"c": 0.091, "perpendicular to c": 0.092}, "Mn": {"c": 0.099, "perpendicular to c": 0.093}, "O": {"c": 0.092, "perpendicular to c": 0.091}}}, "ground_state": {"method": "r²SCAN+U", "program": "dft", "energy_above_hull_meV_per_atom": 15, "magnetic_order": "antiferromagnetic"}, "notes_on_the_results": {"notes": ["The zone's boundary is listed only where a wave doubles the cell. The softest mode there has 64% of its kinetic energy on Zn, 20% on Mn and 16% on O.", "The forces are those of its calculated antiferromagnetic order at 0 K."]}, "run_times": {"this_property": ["r²SCAN+U single point (8 atoms, 256 k-points, spin-polarised): 19 s on 4 vCPUs (AMD EPYC).", "r²SCAN+U single point, 31 runs (spin-polarised): from 9 s (8 atoms, 256 k-points) to 33 s (16 atoms, 128 k-points) on 16 vCPUs (AMD EPYC), summing to 12 min.", "PBEsol+U single point, 3 runs (8 atoms, spin-polarised): from 6 s (5×5×5 k-mesh) to 13 s (8×8×8 k-mesh) on 4 vCPUs (AMD EPYC), summing to 29 s.", "PBEsol+U relaxation (8 atoms, 200 k-points, spin-polarised, 4 steps): 13 s on 4 vCPUs (AMD EPYC).", "PBEsol+U single point with band energies, 2 runs (8 atoms, 400 k-points, spin-polarised): 13 s (bands at 3 k-points) and 19 s (bands at 150 k-points) on 4 vCPUs (AMD EPYC).", "PBEsol+U DFPT permittivity and Born charges with their ground state (8 atoms, 245 k-points, 9×9×9 k-mesh for the density and further k-points of its own for the field's response, spin-polarised): 51 s on 16 vCPUs (AMD EPYC).", "phonopy, phonon spectrum and thermal properties from given force constants (8 atoms): 2 s on 4 vCPUs (AMD EPYC).", "phonopy, phonon density of states from given force constants (8 atoms): 2 s on 4 vCPUs (AMD EPYC).", "phonopy, phonon dispersion from given force constants (8 atoms): 2 s on 4 vCPUs (AMD EPYC).", "Together these used 3.4 vCPU-hours."]}}